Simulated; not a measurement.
{"material": "I4₁/amd Mo₂N(001) on Fm-3m VN(100)", "family": "joints between two conductors", "design": {"substrate": "VN", "film": "Mo2N", "fit": 1}, "method": "One abrupt interface between two stoichiometric slabs in vacuum, at 0 K, with the film strained to the substrate. Indices are on the axes of each space group's standard setting. Each crystal was relaxed beforehand in r²SCAN+rVV10 in VASP. The learned potential PET-MAD ranked its faces and endings, and with D3 chose the arrangement, and but for magnetic metals and some other magnets set the film's thinning and inner displacements and each slab's far face, which DFT holds as they are. r²SCAN+rVV10 in our DFT code (PAW, 480 eV, dipole correction) relaxed up to 6 Å on each side of the interface, and the same atoms of each slab alone, for up to three pairs of endings. The values are those of the pair with the highest work of separation less the cost of its two cuts, which is the potential's less what the bare slabs gain in DFT.", "check_against_measurements": {"summary": "The works were compared with published values for 30 pairs. The 6 pairs of solid elements, whose values rest on estimated surface energies, were 0.27 J/m² off (root mean square), but the 24 of a metal on a carbide, nitride or boride, mostly measured as liquid drops and then raised by 28% (the median by which the solid metals' calculated surface energies exceed their liquids' measured surface tensions), were 1.3 J/m² too high on average, and their differences hardly beat predicting none (1.15 against 1.26 J/m²). The work functions of 41 faces, nearly all of elements, were 0.31 eV off, and 0.11 eV too low on average. Works between other compounds, and the distance, are unchecked. About a fifth of the library was added after this comparison: most of its magnets, ordered alloys and semimetals, every crystal of over 24 atoms, and those with Pr, Nd or a noble gas.", "properties": {"work of separation": {"bar": "missed, with an error in a change of 1.18 J/m², against a bar of 0.45 and 1.44 for predicting no change", "least_change_taken_as_resolved": "1.45 J/m²"}, "contact potential": {"bar": "missed, with an error in a change of 0.41 eV, against a bar of 0.30 and 0.82 for predicting no change", "least_change_taken_as_resolved": "0.45 eV"}}}, "warnings": ["VN is taken to have no magnetic order, and so has no spin here, whether or not r²SCAN would give it a moment.", "Nothing tests how far the two crystals would react in time, or whether this interface could be grown. Other faces, endings or oxygen contents can give very different values."], "substrate": {"formula": "VN", "space_group": "Fm-3m", "lattice_lengths_A": [4.099, 4.099, 4.099], "face": "(100)", "cells_in_the_ending": 1, "outer_planes_before_relaxing": "VN, VN at 2.0 Å", "on_the_relaxed_bare_face": "each element's outermost atom lies at a depth of 0.0 Å for N and 0.3 Å for V", "bare_work_function_eV": 3.82}, "film": {"formula": "Mo2N", "space_group": "I4_1/amd", "lattice_lengths_A": [4.255, 4.255, 7.913], "face": "(001)", "cells_in_the_ending": 1, "outer_planes_before_relaxing": "Mo₂N, Mo₂N at 2.1 Å", "on_the_relaxed_bare_face": "each element's outermost atom lies at a depth of 0.0 Å for N and 0.4 Å for Mo", "note": "The lattice lengths are the unstrained crystal's, and the bare levels the strained film's.", "bare_work_function_eV": 3.8}, "fit": "1 cell of Mo₂N(001) on 2 of VN(100), with [010] along [001], in 16.8 Å² and 42 atoms; the film is strained by −3.7% and −3.7% in the plane and +5.3% along its normal", "values": {"work_of_separation_J_per_m2": 3.56, "shortest_distance_across_A": 2.08, "contact_potential_eV": -0.01}, "standard_errors": {}, "definitions": {"work_of_separation_J_per_m2": "The energy to part the interface into two relaxed slabs, with the film still strained.", "shortest_distance_across_A": "The shortest distance between an atom of the substrate and one of the film.", "contact_potential_eV": "The film's work function less the substrate's, on the bare faces that join."}, "search": ["the learned potential PET-MAD, with D3's dispersion, relaxed 32 placings, and has a work of separation of 3.87 J/m² for this one", "VN ends, before relaxing and in one cell of its face, in VN, VN at 2.0 Å", "Mo₂N ends, before relaxing and in one cell of its face, in Mo₂N, Mo₂N at 2.1 Å"], "other_endings": [], "bonding": "shortest distance across 2.08 Å (Mo–N, the film's atom first); contacts within 1.17 times their covalent radii and 0.7 Å of both atoms' shortest: Mo–N 11.9 per nm² at 2.08–2.13 Å, N–V 6.0 per nm² at 2.22 Å", "structure": {"cell_A": [[2.899, 2.899, 0.0], [-2.899, 2.899, 0.0], [0.0, 0.0, 38.4]], "symbols": "V N V N V N V N V N V N V N V N V N V N V N V N Mo N Mo Mo N Mo Mo N Mo Mo N Mo Mo N Mo Mo N Mo", "substrate_atoms": 24, "positions_from_the_learned_potential_A": [[1.45, 1.45, 7.92], [0.0, 2.9, 7.67], [0.0, 5.79, 9.72], [-1.45, 4.35, 9.83], [-1.45, 4.35, 11.86], [0.0, 0.0, 11.86], [0.1, 5.56, 13.79], [-1.36, 4.21, 13.92], [-1.45, 4.24, 16.01], [0.1, 5.65, 15.91], [-2.76, 2.79, 17.88], [-1.27, 4.16, 18.05], [-1.45, 1.45, 7.92], [-2.89, 2.9, 7.67], [0.0, 2.9, 9.72], [-1.45, 1.45, 9.83], [1.45, 4.35, 11.86], [0.0, 2.9, 11.86], [0.22, 2.86, 13.8], [-1.26, 1.37, 13.93], [-1.22, 1.4, 16.02], [0.14, 2.88, 15.89], [0.14, 2.59, 17.82], [1.54, 4.17, 18.06], [0.08, 2.79, 30.36], [-1.37, 4.24, 30.73], [0.14, 5.62, 30.36], [1.56, 4.21, 28.59], [0.11, 2.76, 28.31], [-1.35, 4.21, 28.45], [0.1, 5.66, 26.33], [1.55, 4.21, 26.44], [0.12, 2.75, 26.18], [-1.33, 4.2, 24.44], [0.11, 5.66, 24.16], [1.56, 4.21, 24.34], [0.1, 2.76, 22.09], [-1.35, 4.21, 22.35], [0.13, 5.63, 22.01], [1.56, 4.19, 20.19], [0.14, 2.71, 19.98], [-1.27, 4.19, 20.18]], "relaxed_positions_A": [[1.45, 1.45, 7.92], [0.0, 2.9, 7.67], [0.0, 5.79, 9.72], [-1.45, 4.35, 9.83], [-1.45, 4.35, 11.86], [0.0, 0.0, 11.86], [0.1, 5.68, 13.82], [-1.44, 4.32, 13.93], [-1.56, 4.37, 16.04], [0.02, 5.73, 15.94], [-2.85, 2.83, 17.91], [-1.36, 4.2, 18.08], [-1.45, 1.45, 7.92], [-2.89, 2.9, 7.67], [0.0, 2.9, 9.72], [-1.45, 1.45, 9.83], [1.45, 4.35, 11.86], [0.0, 2.9, 11.86], [-0.03, 2.82, 13.86], [-1.41, 1.35, 13.92], [-1.32, 1.46, 16.0], [0.0, 2.98, 15.87], [0.06, 2.63, 17.78], [1.45, 4.21, 18.09], [0.03, 2.79, 30.35], [-1.43, 4.24, 30.73], [0.09, 5.63, 30.36], [1.5, 4.21, 28.58], [0.05, 2.76, 28.31], [-1.4, 4.22, 28.45], [0.05, 5.66, 26.32], [1.5, 4.22, 26.43], [0.06, 2.76, 26.18], [-1.4, 4.21, 24.45], [0.05, 5.67, 24.13], [1.5, 4.22, 24.32], [0.05, 2.77, 22.11], [-1.4, 4.22, 22.35], [0.04, 5.68, 22.0], [1.48, 4.23, 20.22], [0.02, 2.78, 20.0], [-1.41, 4.25, 20.16]], "largest_force_eV_per_A": 0.077}, "run_times": ["structure search with the learned potential PET-MAD and D3 (42 atoms): 95 s on 16 vCPUs (AMD EPYC).", "r²SCAN+rVV10 relaxation of a slab in our DFT code, 3 runs (18 to 42 atoms): 49 to 141 s each on 16 vCPUs (Intel Xeon).", "r²SCAN+rVV10 single point of a slab in our DFT code, 3 runs (18 to 42 atoms): 17 to 102 s each on 16 vCPUs (Intel Xeon)."]}